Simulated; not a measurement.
{"formula": "LaPd2Sn3", "space_group": "Pbcm", "property": "Mössbauer parameters", "of": {"nucleus": "119Sn"}, "method": {"name": "r²SCAN", "program": "dft", "known_error": "In our tests its isomer shifts missed 27 measured ones by 0.12 mm/s on average, and its splittings were typically a quarter off, and too large for tin(II)."}, "notes": ["The parameters are for atoms at rest. Velocities are for the γ ray of 23.87 keV. The splitting has the sign of eQVzz, for the excited level's tabulated quadrupole moment Q of −132 mb (Stone, IAEA, INDC(NDS)-0833, 2021). A site's number counts its element's sites in the structure's order.", "The isomer shift is against CaSnO₃ or SnO₂, from the density at the nucleus by a straight line that is fitted to the measured shifts of 27 sites. How well it ranks similar crystals hasn't been tested.", "Spin–orbit coupling is left out, which can move the gradients at and beside Sn. In our tests it moved some heavy elements' by next to nothing, and Bi's in Bi₂Se₃ by over half."], "structure": {"cell": {"a": 13.91, "b": 6.324, "c": 6.258}, "sites": [["La", "4d", 0.2005, 0.012, 0.25], ["Pd", "4c", 0.4092, 0.25, 0], ["Pd", "4d", 0.1141, 0.5107, 0.25], ["Sn", "4c", 0.0026, 0.25, 0], ["Sn", "4d", 0.3048, 0.5122, 0.25], ["Sn", "4d", 0.4388, 0.8937, 0.25]], "relaxed_in": "r²SCAN", "starting_structure": "a guess, made by putting other elements into another crystal's structure, and relaxing or resizing it with learned potentials"}, "values": {"sites": {"Sn1": {"isomer_shift_mm_per_s": 1.8, "quadrupole_splitting_mm_per_s": 1.33, "Vzz_1e21_V_per_m2": -16.0, "asymmetry": 0.19, "Vzz_axis": "along a"}, "Sn2": {"isomer_shift_mm_per_s": 1.91, "quadrupole_splitting_mm_per_s": 0.51, "Vzz_1e21_V_per_m2": -6.11, "asymmetry": 0.02, "Vzz_axis": "at 37° to its shortest bond (to Pd)"}, "Sn3": {"isomer_shift_mm_per_s": 2.2, "quadrupole_splitting_mm_per_s": 1.17, "Vzz_1e21_V_per_m2": -13.9, "asymmetry": 0.32, "Vzz_axis": "at 54° to its shortest bond (to Pd)"}}, "mean_isomer_shift_mm_per_s": 1.97}, "ground_state": {"method": "r²SCAN", "program": "dft", "energy_above_hull_meV_per_atom": 7, "magnetic_order": "none"}, "notes_on_the_results": {"notes": ["By Löwdin's projections, Sn1's valence shell holds 1.37 s and 2.80 p electrons, of which the p orbital along the axis of Vzz holds 1.09 electrons, and the two across it 0.85 each on average; Sn2's valence shell holds 1.42 s and 2.80 p electrons, of which the p orbital along the axis of Vzz holds 0.97 electrons, and the two across it 0.91 each on average; Sn3's valence shell holds 1.51 s and 2.53 p electrons, of which the p orbital along the axis of Vzz holds 0.96 electrons, and the two across it 0.78 each on average. These counts move charge from anions to cations, so they compare only between sites with like neighbours, and to about 0.03 electron. In our tests such counts followed large changes of a gradient, but not always those of about 10%. In a few test crystals an s electron was worth about +3.6 mm/s of shift, and a p electron −0.4."]}, "run_times": {"this_property": ["r²SCAN single point with electric field gradients, 2 runs (24 atoms): 34 s (168 k-points) and 1.7 min (360 k-points) on 16 vCPUs (Intel Xeon).", "r²SCAN single point (24 atoms, 168 k-points): 52 s on 16 vCPUs (Intel Xeon).", "Together these used 51 vCPU-minutes."]}}